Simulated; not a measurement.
{"series": "on β-Si₃N₄(0001) with 6.0 NH₂ and 6.0 NH per nm²: SiH₂(NEt₂)₂ loses one NEt₂ after another, the first as it arrives from the gas", "what_changes": "the number of ligands already lost", "about": "These values are gathered from the members' own records, and the series may have further members that aren't given here. A pair of members is compared in the methods that have both. The methods disagree on it if two put it in opposite orders, each by more than any stated margin, and it's otherwise too close to tell if one is within that margin. Signs are counted likewise. A percentage is null where the mean size is within the margin. Agreement between methods doesn't show that they're right.", "quantities": [{"quantity": "the barrier from the lowest earlier minimum on the surface to the saddle, in eV", "methods_and_checks": ["Plane-wave PAW DFT on slabs in the DFT code, with no zero-point terms. A learned potential proposed the structures, r²SCAN+rVV10 converged them, and any other method is a single point on those. This sort of step missed our check against measurements. Against 4 measured apparent activation energies, of silanes with silica's OH and of water with Al–CH₃, with zero-point terms added, r²SCAN+rVV10 was off by 0.27 eV on average (31% of their mean size), and too low in 2. On the same structures the error was 0.26 eV (30%) in HSE06-D3(BJ), 0.28 eV (33%) in rev-vdW-DF2, 0.48 eV (56%) in RPBE. Of 5 differences over 0.3 eV between those cases, r²SCAN+rVV10 had the right sign in 3, and was off by 0.45 eV (55%) on average. One reference was measured in supercritical CO₂, and one is our slope through two measured rates. No barrier of a metal precursor, or on a nitride, was checked. As a rough test of energies, one molecule's ligand exchanges in r²SCAN+rVV10 released this share of a whole cycle's measured heat, which includes the film's condensation: 72% for Al₂O₃. RPBE has no dispersion term, so can put a state that dispersion binds, as it does a large adsorbed molecule, far too high. The methods' agreement is therefore also counted without it. A value “on a cluster” is a hybrid's on the slab, corrected to the named method on a cluster that is cut from it, and so isn't independent of that hybrid's."], "members": [{"member": "0", "r²SCAN+rVV10": 1.25, "CCSD(T) on a cluster": 1.4, "HSE06-D3(BJ)": 1.22, "rev-vdW-DF2": 1.21, "RPBE": 1.68, "ωB97M-V": 1.45}, {"member": "1", "r²SCAN+rVV10": 1.9, "CCSD(T) on a cluster": 2.03, "HSE06-D3(BJ)": 1.83, "rev-vdW-DF2": 1.86, "RPBE": 2.34, "ωB97M-V": 2.04}], "agreement": {"margin": 0.03, "all methods but CCSD(T) on a cluster and RPBE": {"on_each_member's_sign": {"agree": 2, "disagree": 0}, "on_each_pair's_order": {"agree": 1, "disagree": 0}}, "all methods": {"on_each_member's_sign": {"agree": 2, "disagree": 0}, "on_each_pair's_order": {"agree": 1, "disagree": 0}}, "HSE06-D3(BJ) against r²SCAN+rVV10": {"on_each_member's_sign": {"agree": 2, "disagree": 0}, "on_each_pair's_order": {"agree": 1, "disagree": 0}, "mean_difference": -0.05, "mean_absolute_difference_as_percent_of_the_mean_size": 3.2, "mean_absolute_difference_in_changes_between_members_as_percent_of_their_mean_size": 6.2}, "rev-vdW-DF2 against r²SCAN+rVV10": {"on_each_member's_sign": {"agree": 2, "disagree": 0}, "on_each_pair's_order": {"agree": 1, "disagree": 0}, "mean_difference": -0.04, "mean_absolute_difference_as_percent_of_the_mean_size": 2.5, "mean_absolute_difference_in_changes_between_members_as_percent_of_their_mean_size": 0.0}, "ωB97M-V against r²SCAN+rVV10": {"on_each_member's_sign": {"agree": 2, "disagree": 0}, "on_each_pair's_order": {"agree": 1, "disagree": 0}, "mean_difference": 0.17, "mean_absolute_difference_as_percent_of_the_mean_size": 10.8, "mean_absolute_difference_in_changes_between_members_as_percent_of_their_mean_size": 9.2}, "CCSD(T) on a cluster against r²SCAN+rVV10": {"on_each_member's_sign": {"agree": 2, "disagree": 0}, "on_each_pair's_order": {"agree": 1, "disagree": 0}, "mean_difference": 0.14, "mean_absolute_difference_as_percent_of_the_mean_size": 8.9, "mean_absolute_difference_in_changes_between_members_as_percent_of_their_mean_size": 3.1}, "RPBE against r²SCAN+rVV10": {"on_each_member's_sign": {"agree": 2, "disagree": 0}, "on_each_pair's_order": {"agree": 1, "disagree": 0}, "mean_difference": 0.435, "mean_absolute_difference_as_percent_of_the_mean_size": 27.6, "mean_absolute_difference_in_changes_between_members_as_percent_of_their_mean_size": 1.5}}}, {"quantity": "the largest rise on the whole way from the reactants to the products, any desorption included, in eV", "methods_and_checks": ["Plane-wave PAW DFT on slabs in the DFT code, with no zero-point terms. A learned potential proposed the structures, r²SCAN+rVV10 converged them, and any other method is a single point on those. This sort of step missed our check against measurements. Against 4 measured apparent activation energies, of silanes with silica's OH and of water with Al–CH₃, with zero-point terms added, r²SCAN+rVV10 was off by 0.27 eV on average (31% of their mean size), and too low in 2. On the same structures the error was 0.26 eV (30%) in HSE06-D3(BJ), 0.28 eV (33%) in rev-vdW-DF2, 0.48 eV (56%) in RPBE. Of 5 differences over 0.3 eV between those cases, r²SCAN+rVV10 had the right sign in 3, and was off by 0.45 eV (55%) on average. One reference was measured in supercritical CO₂, and one is our slope through two measured rates. No barrier of a metal precursor, or on a nitride, was checked. As a rough test of energies, one molecule's ligand exchanges in r²SCAN+rVV10 released this share of a whole cycle's measured heat, which includes the film's condensation: 72% for Al₂O₃. RPBE has no dispersion term, so can put a state that dispersion binds, as it does a large adsorbed molecule, far too high. The methods' agreement is therefore also counted without it. A value “on a cluster” is a hybrid's on the slab, corrected to the named method on a cluster that is cut from it, and so isn't independent of that hybrid's."], "members": [{"member": "0", "r²SCAN+rVV10": 1.25, "CCSD(T) on a cluster": 1.4, "HSE06-D3(BJ)": 1.22, "rev-vdW-DF2": 1.21, "RPBE": 2.04, "ωB97M-V": 1.45}, {"member": "1", "r²SCAN+rVV10": 1.9, "CCSD(T) on a cluster": 2.03, "HSE06-D3(BJ)": 1.83, "rev-vdW-DF2": 1.86, "RPBE": 2.34, "ωB97M-V": 2.04}], "agreement": {"margin": 0.03, "all methods but CCSD(T) on a cluster and RPBE": {"on_each_member's_sign": {"agree": 2, "disagree": 0}, "on_each_pair's_order": {"agree": 1, "disagree": 0}}, "all methods": {"on_each_member's_sign": {"agree": 2, "disagree": 0}, "on_each_pair's_order": {"agree": 1, "disagree": 0}}, "HSE06-D3(BJ) against r²SCAN+rVV10": {"on_each_member's_sign": {"agree": 2, "disagree": 0}, "on_each_pair's_order": {"agree": 1, "disagree": 0}, "mean_difference": -0.05, "mean_absolute_difference_as_percent_of_the_mean_size": 3.2, "mean_absolute_difference_in_changes_between_members_as_percent_of_their_mean_size": 6.2}, "rev-vdW-DF2 against r²SCAN+rVV10": {"on_each_member's_sign": {"agree": 2, "disagree": 0}, "on_each_pair's_order": {"agree": 1, "disagree": 0}, "mean_difference": -0.04, "mean_absolute_difference_as_percent_of_the_mean_size": 2.5, "mean_absolute_difference_in_changes_between_members_as_percent_of_their_mean_size": 0.0}, "ωB97M-V against r²SCAN+rVV10": {"on_each_member's_sign": {"agree": 2, "disagree": 0}, "on_each_pair's_order": {"agree": 1, "disagree": 0}, "mean_difference": 0.17, "mean_absolute_difference_as_percent_of_the_mean_size": 10.8, "mean_absolute_difference_in_changes_between_members_as_percent_of_their_mean_size": 9.2}, "CCSD(T) on a cluster against r²SCAN+rVV10": {"on_each_member's_sign": {"agree": 2, "disagree": 0}, "on_each_pair's_order": {"agree": 1, "disagree": 0}, "mean_difference": 0.14, "mean_absolute_difference_as_percent_of_the_mean_size": 8.9, "mean_absolute_difference_in_changes_between_members_as_percent_of_their_mean_size": 3.1}, "RPBE against r²SCAN+rVV10": {"on_each_member's_sign": {"agree": 2, "disagree": 0}, "on_each_pair's_order": {"agree": 1, "disagree": 0}, "mean_difference": 0.615, "mean_absolute_difference_as_percent_of_the_mean_size": 39.0, "mean_absolute_difference_in_changes_between_members_as_percent_of_their_mean_size": 53.8}}}, {"quantity": "the reaction energy, in eV", "methods_and_checks": ["Plane-wave PAW DFT on slabs in the DFT code, with no zero-point terms. A learned potential proposed the structures, r²SCAN+rVV10 converged them, and any other method is a single point on those. This sort of step missed our check against measurements. Against 4 measured apparent activation energies, of silanes with silica's OH and of water with Al–CH₃, with zero-point terms added, r²SCAN+rVV10 was off by 0.27 eV on average (31% of their mean size), and too low in 2. On the same structures the error was 0.26 eV (30%) in HSE06-D3(BJ), 0.28 eV (33%) in rev-vdW-DF2, 0.48 eV (56%) in RPBE. Of 5 differences over 0.3 eV between those cases, r²SCAN+rVV10 had the right sign in 3, and was off by 0.45 eV (55%) on average. One reference was measured in supercritical CO₂, and one is our slope through two measured rates. No barrier of a metal precursor, or on a nitride, was checked. As a rough test of energies, one molecule's ligand exchanges in r²SCAN+rVV10 released this share of a whole cycle's measured heat, which includes the film's condensation: 72% for Al₂O₃. RPBE has no dispersion term, so can put a state that dispersion binds, as it does a large adsorbed molecule, far too high. The methods' agreement is therefore also counted without it. A value “on a cluster” is a hybrid's on the slab, corrected to the named method on a cluster that is cut from it, and so isn't independent of that hybrid's."], "members": [{"member": "0", "r²SCAN+rVV10": -0.53, "HSE06-D3(BJ)": -0.62, "rev-vdW-DF2": -0.43, "RPBE": 0.02, "ωB97M-V": -0.56}, {"member": "1", "r²SCAN+rVV10": 0.69, "CCSD(T) on a cluster": 0.66, "HSE06-D3(BJ)": 0.63, "rev-vdW-DF2": 0.65, "RPBE": 0.08, "ωB97M-V": 0.66}], "agreement": {"margin": 0.03, "all methods but RPBE and CCSD(T) on a cluster": {"on_each_member's_sign": {"agree": 2, "disagree": 0}, "on_each_pair's_order": {"agree": 1, "disagree": 0}}, "all methods": {"on_each_member's_sign": {"agree": 1, "disagree": 0, "too_close_to_tell": 1}, "on_each_pair's_order": {"agree": 1, "disagree": 0}}, "HSE06-D3(BJ) against r²SCAN+rVV10": {"on_each_member's_sign": {"agree": 2, "disagree": 0}, "on_each_pair's_order": {"agree": 1, "disagree": 0}, "mean_difference": -0.075, "mean_absolute_difference_as_percent_of_the_mean_size": 12.3, "mean_absolute_difference_in_changes_between_members_as_percent_of_their_mean_size": 2.5}, "rev-vdW-DF2 against r²SCAN+rVV10": {"on_each_member's_sign": {"agree": 2, "disagree": 0}, "on_each_pair's_order": {"agree": 1, "disagree": 0}, "mean_difference": 0.03, "mean_absolute_difference_as_percent_of_the_mean_size": 11.5, "mean_absolute_difference_in_changes_between_members_as_percent_of_their_mean_size": 11.5}, "ωB97M-V against r²SCAN+rVV10": {"on_each_member's_sign": {"agree": 2, "disagree": 0}, "on_each_pair's_order": {"agree": 1, "disagree": 0}, "mean_difference": -0.03, "mean_absolute_difference_as_percent_of_the_mean_size": 4.9, "mean_absolute_difference_in_changes_between_members_as_percent_of_their_mean_size": 0.0}, "RPBE against r²SCAN+rVV10": {"on_each_member's_sign": {"agree": 1, "disagree": 0, "too_close_to_tell": 1}, "on_each_pair's_order": {"agree": 1, "disagree": 0}, "mean_difference": -0.03, "mean_absolute_difference_as_percent_of_the_mean_size": 95.1, "mean_absolute_difference_in_changes_between_members_as_percent_of_their_mean_size": 95.1}}}]}